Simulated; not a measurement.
{"formula": "Sr7GeN6", "space_group": "Pbcn", "property": "point defect", "of": {"defect": "C on N's site", "site": ["N", "8d", 0.0448, 0.4043, 0.3559]}, "method": {"name": "r²SCAN supercell at one k-point, searched from several starting structures in PBEsol, corrected for its size, and set against HSE06's band edges", "program": "VASP 6.6.1, with our DFT code for the band edges and the permittivity, and pydefect 0.10.1 for the correction", "known_error": "Twenty-four acceptors' levels were 0.26 eV from measured ones on average, and mostly too deep; formation energies were 0.5 eV off for Schottky and Frenkel pairs, nearly all in halides, and a like calculation of neutral oxygen vacancies was 0.8 eV off."}, "notes": ["Aligned by the mean electrostatic potential, HSE06's valence-band top lies 0.53 eV below r²SCAN's, and its conduction-band bottom 0.03 eV below r²SCAN's, whose gap is 1.65 eV with the supercell's settings. Unless it is said below, a deep level stays put while those edges move, so its depth changes by that edge's shift.", "Each charge's spin was chosen at a k-point that splits degenerate levels, and in PBEsol unless another came close there, so a higher one may be the true one. Only the nearest neighbours are listed, so longer bonds may be left out.", "The remaining notes are on the crystal's structure and ground state.", "The gap in r²SCAN is typically 20 to 30% too narrow, by our tests."], "caution": "Some of these results are doubtful; see the notes after them.", "values": {"host_band_gap_eV": 2.15, "stable_charges": [1, 0, -1], "transition_levels": [{"charges": "+1/0", "above_valence_band_eV": 0.77, "below_conduction_band_eV": 1.38}, {"charges": "0/-1", "above_valence_band_eV": 1.48, "below_conduction_band_eV": 0.67}], "formation_energy_with_fermi_level_at_valence_band_top_eV": {"+1": 3.06, "0": 3.83, "-1": 5.32}, "formation_energy_with_fermi_level_in_mid_gap_eV": 3.83, "growth_for_these_energies": {"chemical_potentials_from_elements_at_0_K_eV": {"C": -1.53, "N": -0.97}, "in_equilibrium_with": ["solid Sr₂N from the Materials Project", "solid Sr₄(CN₂)N₂ from the Materials Project", "solid Sr₃GeN₃ from OQMD"]}, "unpaired_electrons": {"+1": 2, "0": 1, "-1": 0}, "capture_of_a_carrier": {"charge_before": -1, "captures": "hole", "zero_phonon_line_eV": 1.48, "relaxation_energy_eV": 0.46, "mean_phonon_energy_meV": 45, "huang_rhys_factor": 10.2, "classical_barrier_to_nonradiative_capture_eV": 0.57, "emission_peak_if_radiative_eV": 1.02, "emission_width_at_300_K_eV": 0.4}}, "structure": {"cell": {"a": 11.555, "b": 6.565, "c": 13.832}, "sites": [["Sr", "4c", 0, 0.0624, 0.25], ["Sr", "8d", 0.0383, 0.2367, 0.5211], ["Sr", "8d", 0.205, 0.3914, 0.1228], ["Sr", "8d", 0.2253, 0.3555, 0.8741], ["Ge", "4c", 0, 0.5725, 0.25], ["N", "8d", 0.0448, 0.4043, 0.3559], ["N", "8d", 0.1264, 0.2572, 0.7091], ["N", "8d", 0.1661, 0.0945, 0.9975]], "relaxed_in": "r²SCAN", "starting_structure": "a measured one from the Crystallography Open Database"}, "ground_state": {"method": "r²SCAN", "program": "our DFT code", "energy_above_hull_meV_per_atom": 0, "magnetic_order": "none"}, "notes_on_the_results": {"notes": ["Charges from +1 to −1 were calculated, in a supercell of 112 atoms whose images lie 13.1 Å apart. There, at one mean-value k-point, away from Γ, VASP relaxed eleven defect structures with PBEsol, and then, with r²SCAN, the best at each charge that the defect held. A relaxation stops, often at its first step in the second functional, once it is predicted to gain under 4 meV more in the first or 8 meV in the second, and that gain is counted. One that runs out of steps may have up to 50 meV left. The size correction (after Kumagai and Oba) uses a static permittivity of 17 to 20 by axis. Of three sites it is on the one that is lowest at a charge of −1, by 0.09 and 0.55 eV in PBEsol. Its other charges were started only there, and on another site its levels may differ.", "At a charge of −1, it has 1 Ge at 1.96 Å and 3 Sr at 2.58 to 2.73 Å, where N had 1 Ge at 1.91 Å and 3 Sr at 2.54 to 2.73 Å. At a charge of 0, with one unpaired electron and 63% of the atoms' spin on one C, it has 1 Ge at 2.00 Å and 3 Sr at 2.68 to 2.79 Å, where N had 1 Ge at 1.91 Å and 3 Sr at 2.54 to 2.73 Å. At a charge of +1, with two unpaired electrons and 54% of the atoms' spin on one C, it has 1 Ge at 2.02 Å and 3 Sr at 2.74 to 2.80 Å, where N had 1 Ge at 1.91 Å and 3 Sr at 2.54 to 2.73 Å.", "By these energies the crystal can't form from N₂ at 1000 K and 1 bar (−1.03 eV for N), so the growth that needs the least of that gas is taken, whether or not it is the best.", "At a charge of −1 the defect can capture a hole from the valence-band top, which frees 1.48 eV. The atoms then move, by 2.1 amu^½ Å in mass-weighted distance, and give 0.46 eV to phonons, so the emission peaks at 1.02 eV. Of that relaxation, 0.18 eV is the correction for the cell's size, mostly for the ions' polarisation beyond it. The motion and its forces are only those within the cell. By the forces that set off that motion, the phonons' mean energy is 45 meV, and so the Huang–Rhys factor is 10. That makes the band 0.34 eV wide at half its height in the cold, and 0.40 eV at 300 K. The two states' parabolas cross 0.57 eV up, which is the classical barrier to capture without light. Any error in HSE06's gap passes into these energies. Stiff modes rule the phonons' mean energy, so the Huang–Rhys factor is a lower bound. The hole is taken from its band's edge, though by this method it first traps itself in this crystal, by perhaps 0.23 eV, which would lower the zero-phonon line by as much. In our tests in GaN, this method's emission peaks were 0.15 to 0.9 eV too low."]}, "run_times": {"this_property": ["Our DFT code, r²SCAN single point (56 atoms, 8 k-points): 30 s on 4 vCPUs (AMD EPYC).", "Our DFT code, HSE06 single point with band energies (56 atoms, 6 k-points, bands at 1 k-point): 3.9 min on 32 vCPUs (AMD EPYC).", "Our DFT code, r²SCAN single point with band energies (56 atoms, 45 k-points, bands at 4 k-points): 21 s on 16 vCPUs (AMD EPYC).", "Our DFT code, r²SCAN DFPT Γ-point phonons, permittivity and Born charges with their ground state (56 atoms, 16 k-points, further k-points of its own for the field's response): 6.5 min on 16 vCPUs (AMD EPYC).", "pydefect, finite-size charge corrections, 12 runs: 2 to 4 s each on 4 vCPUs (AMD EPYC), summing to 31 s.", "Its runs, timed or not, include those on the perfect crystal, and any on an element, but not those behind its hull of competing phases."]}}